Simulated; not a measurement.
{"formula": "TaMoRhPt", "space_group": "Pmmm", "property": "electric field gradients and quadrupole couplings", "method": {"name": "r²SCAN", "program": "dft", "known_error": "These runs use's own PAW data, which differ from the ground state's."}, "notes": ["The gradients are for atoms at rest. Vzz is the tensor's principal value of largest size. A coupling is the size of eQVzz/h, for the isotope's tabulated quadrupole moment Q (Stone, IAEA, INDC(NDS)-0833, 2021).", "Spin–orbit coupling is left out, which can move the gradients at and beside Ta and Pt. In our tests it moved some heavy elements' by next to nothing, and Bi's in Bi₂Se₃ by over half.", "We haven't compared a gradient at Pt with measurement, so the known error doesn't cover it."], "caution": "Some of these results are doubtful; see the notes after them.", "values": {"sites": {"Ta": {"Vzz_1e21_V_per_m2": 2.75, "asymmetry": 0.77, "isotope": "181Ta", "quadrupole_coupling_size_MHz": 211, "highest_NQR_line_MHz": 42.3}, "Mo": {"Vzz_1e21_V_per_m2": 2.92, "asymmetry": 0.24, "isotope": "95Mo", "quadrupole_coupling_size_MHz": 1.55, "highest_NQR_line_MHz": 0.46}, "Rh": {"Vzz_1e21_V_per_m2": -2.23, "asymmetry": 0.45}, "Pt": {"Vzz_1e21_V_per_m2": -5.64, "asymmetry": 0.62, "Vzz_axis": "along c"}}}, "structure": {"cell": {"a": 3.911, "b": 3.918, "c": 3.993}, "sites": [["Ta", "1a", 0, 0, 0], ["Mo", "1f", 0.5, 0.5, 0], ["Rh", "1d", 0.5, 0, 0.5], ["Pt", "1g", 0, 0.5, 0.5]], "relaxed_in": "r²SCAN", "starting_structure": "a calculated one from the Alexandria database"}, "ground_state": {"method": "r²SCAN", "program": "dft", "energy_above_hull_meV_per_atom": 50, "magnetic_order": "none"}, "notes_on_the_results": {"notes": ["By Löwdin's projections in the DFT code, Pt's d orbitals hold 8.78 electrons, and dxy + dx²−y² − (dxz + dyz)/2 − dz² is +0.03, with z along the axis of Vzz. These counts move charge from anions to cations, so they compare only between sites with like neighbours, and to about 0.03 electron. A positive imbalance makes Vzz more positive, but uneven p orbitals, which aren't counted, often outweigh it.", "The gradient at Pt is what is left of large parts that cancel.", "At Ta, Mo and Rh, a coarser mesh of k-points may change the gradient by up to a quarter, or by 0.04 × 10²¹ V/m² where it is small."]}, "run_times": {"this_property": ["r²SCAN single point with electric field gradients (4 atoms, 16,000 k-points): 5.4 min on 4 vCPUs (Intel Xeon).", "r²SCAN single point with electric field gradients on a coarser k-mesh as a check (4 atoms, 6,300 k-points): 2.3 min on 4 vCPUs (Intel Xeon).", "r²SCAN single point (4 atoms, 3,456 k-points): 39 s on 4 vCPUs (AMD EPYC).", "Together these used 33 vCPU-minutes."]}}